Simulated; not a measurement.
{"formula": "Sc4CuC2Sb", "space_group": "P-6m2", "property": "orbital make-up of the electronic states", "method": {"name": "r²SCAN, with Löwdin's projections of the states", "program": "our DFT code", "known_error": "In our tests on 61 crystals, our DFT code and VASP agreed within 0.05 eV on a centre and 1 point on a share nine times in ten, but another choice of orbitals often changes a share by 10 to 60% of itself, and typically moves a centre by 0.1 eV, or by 0.3 for an early metal's d and 0.7 for a metal's p."}, "notes": ["Our DFT code projects the states on free atoms' orbitals, made orthogonal by Löwdin's method, and our own script averages over energy, so counts and shares are approximate.", "A shell's centre is the mean energy of the middle 80% of its filled states, over all its element's atoms, and its marks are the means around their 10% and 90% points. Its count includes its share of the bonds, so a formally empty shell has one too.", "Energies are from the Fermi level, and states are counted down to −12 eV, or −17 for Sc 3d, C 2p, Sb 5s and Sb 5p. A shell may have gaps between its marks, so its centre is a mean and needn't be a level. Weight in a distant band can pull a mark far out, and the centre too.", "Densities of states are of both spins, and are converged to about 5%, except beside narrow peaks and in dips. Those at the Fermi level are averaged over about 0.1 eV, so beside a steep edge they take in its tail.", "The rest of the states lies in shells that aren't named, such as most elements' outer s, or in no orbital, as between the atoms. Most metals' empty p shells aren't projected on, so their neighbours' counts and shares take in part of that weight.", "The d shell of Sc is wide enough to take in part of the neighbours' states, so its weight in the filled states and at the Fermi level can be too high.", "These states are calculated without spin–orbit coupling, which would split Sb 5p."], "caution": "The crystal's structure or ground state is in some doubt; see the notes after the results.", "structure": {"cell": {"a": 3.389, "c": 13.632}, "sites": [["Sc", "2g", 0, 0, 0.3229], ["Sc", "2h", "1/3", "2/3", 0.1462], ["Cu", "1a", 0, 0, 0], ["C", "2i", "2/3", "1/3", 0.2382], ["Sb", "1d", "1/3", "2/3", 0.5]], "relaxed_in": "r²SCAN", "starting_structure": "a calculated one from the Open Quantum Materials Database"}, "values": {"filled_shells": {"Sc 3d": {"electrons_per_atom": 1.8, "centre_eV": null, "lower_mark_eV": null, "upper_mark_eV": -0.5}, "Cu 3d": {"electrons_per_atom": 9.7, "centre_eV": -3.12, "lower_mark_eV": -3.5, "upper_mark_eV": -2.5}, "C 2p": {"electrons_per_atom": 3.5, "centre_eV": -2.17, "lower_mark_eV": -3.6, "upper_mark_eV": -1.5}, "Sb 5s": {"electrons_per_atom": 1.7, "centre_eV": -9.65, "lower_mark_eV": -11.6, "upper_mark_eV": -5.6}, "Sb 5p": {"electrons_per_atom": 3.6, "centre_eV": -3.17, "lower_mark_eV": null, "upper_mark_eV": -1.1}}, "states_at_the_fermi_level_per_eV_per_atom": 0.35, "mean_states_per_eV_per_atom_in_ranges_from_the_fermi_level": {"−1.5 to 0 eV": 0.27, "−0.3 to 0 eV": 0.44, "0 to 0.3 eV": 0.35, "0 to 1.5 eV": 0.54}, "shares_at_the_fermi_level_percent": {"Sc 3d": 63, "Sb 5p": 12, "C 2p": 4, "Cu 3d": 2, "Sb 5s": 1, "the rest": 19}, "states_at_the_fermi_level_per_eV_per_atom_of_its_element": {"Sc 3d": 0.44, "Cu 3d": 0.058, "C 2p": 0.056, "Sb 5s": 0.014, "Sb 5p": 0.33}}, "ground_state": {"method": "r²SCAN", "program": "our DFT code", "energy_above_hull_meV_per_atom": 114, "magnetic_order": "ferromagnetic", "kind_of_order_is_decided_in_this_method": false}, "notes_on_the_results": {"notes": ["Part of Sc 3d lies far down, among the s bands, which pull its lower mark down to −7.1 eV, and can pull its centre too, which comes out at −2.31 eV, so neither is given as a value.", "Part of Sb 5p lies far down, among the s bands, which pull its lower mark down to −6.0 eV, so that isn't given as a value.", "Within 1.5 eV of the Fermi level the density of states, per eV and atom and averaged over about 0.1 eV, is highest (1.66) at the lower end of that range. Within 1.5 eV of the Fermi level it is lowest (0.085) at −0.90 eV.", "The remaining notes are on the crystal's structure and ground state.", "The magnetic order is undecided, since a rougher run with opposed spins, which are slight within the atomic spheres, ended near or below parallel spins and wasn't followed up. DFT often gives a metal weak moments that the real one lacks, so this one's may not be real."]}, "run_times": {"this_property": ["Our DFT code, r²SCAN single point with density of states (8 atoms, 432 k-points, 2,420-point k-mesh for the density of states, spin-polarised): 62 s on 16 vCPUs (Intel Xeon)."]}}